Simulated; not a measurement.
{"formula": "NiPt3", "space_group": "P-6m2", "property": "relaxed structure and formation energy", "method": {"name": "r²SCAN", "program": "dft", "known_error": "On magnetic metals in our tests, it missed measured formation enthalpies by 0.08 eV per atom and volumes by 2% on average. Its competing phases and elements may have used any of our builds. Put on one zero, their energies agreed within 0.13 meV per atom in nine of ten, but about one magnetic run in fifty ended in another state."}, "notes": ["A learned potential took the relaxation's first steps, and DFT finished it. No distortion of lower symmetry was looked for, except any that an order of spins or orbitals brings, so the crystal may be unstable against one.", "The values with spin–orbit coupling rest on a further run, with no atom moved and the spins started along c. All the others leave it out.", "The hull is built from a list of measured and predicted phases of these elements, in the same method. Most of those were relaxed by a learned potential and then loosely by DFT, which in a few left the potential's cell as it was.", "In our tests the cohesive energies of 22 transition metals missed by 0.4 eV per atom on average, and a compound carries its elements' errors in proportion.", "The states at the Fermi level are averaged over about 0.1 eV.", "A label such as Pt1 counts that element's sites, in the structure's order.", "The formation energy is relative to ferromagnetic fcc Ni and fcc Pt.", "r²SCAN can give a metal moments that are too large, or that the real one lacks, and can choose the wrong order."], "caution": "Some of these results are doubtful; see the notes after them.", "values": {"formation_energy_eV_per_atom": -0.021, "energy_above_hull_meV_per_atom": 80, "cohesive_energy_eV_per_atom": 5.44, "band_gap_eV": 0.0, "states_at_fermi_level_per_eV_per_atom": 0.88, "unenhanced_sommerfeld_coefficient_mJ_per_K2_per_mol_of_atoms": 2.07, "density_g_per_cm3": 18.43, "volume_Å3_per_atom": 14.51, "magnetic_order": "ferromagnetic", "kind_of_order_is_decided_in_this_method": true, "net_moment_μB_per_formula_unit": 1.78, "formation_energy_with_spin_orbit_eV_per_atom": -0.012, "band_gap_with_spin_orbit_eV": 0.0, "states_at_fermi_level_with_spin_orbit_per_eV_per_atom": 0.86, "dimensions_of_bonding": 3, "is_polar": null, "nearest_neighbours_Å": {"Ni–Pt": 2.6, "Pt–Pt": 2.73}, "neighbours": {"Ni": "6 Pt at 2.60 Å and 6 Ni at 2.73 Å [anticuboctahedron]", "Pt1": "12 Pt (6 at 2.73 and 6 at 2.89 Å) [anticuboctahedron]", "Pt2": "3 Ni at 2.60 Å and 9 Pt (6 at 2.73 and 3 at 2.89 Å) [anticuboctahedron]"}, "lowest_mixture_of_other_formulas": [{"formula": "Ni2Pt7", "space_group": "P-31m", "share_of_atoms": 0.75, "formation_energy_eV_per_atom": -0.093, "structure_is_from": "Alexandria"}, {"formula": "NiPt2", "space_group": "I4/mmm", "share_of_atoms": 0.25, "formation_energy_eV_per_atom": -0.125, "structure_is_from": "Alexandria"}], "energy_above_that_mixture_meV_per_atom": 80}, "structure": {"cell": {"a": 2.733, "c": 8.97}, "sites": [["Ni", "1a", 0, 0, 0], ["Pt", "1b", 0, 0, 0.5], ["Pt", "2h", "1/3", "2/3", 0.2301]], "relaxed_in": "r²SCAN", "before_relaxation": {"source": "a calculated one from the Alexandria database", "space_group": "P-6m2", "cell": {"a": 2.748, "c": 9.057}, "sites": [["Ni", "1a", 0, 0, 0], ["Pt", "1b", 0, 0, 0.5], ["Pt", "2h", "1/3", "2/3", 0.2321]]}}, "notes_on_the_results": {"notes": ["Another structure of this formula, one built by analogy with a form of CoPt₃, in space group R-3m, lies 77 meV per atom below the crystal. That structure has a formation energy of −0.098 eV per atom and 14.4 Å³ per atom, and is listed with 4 atoms in its primitive cell. On its own mesh of k-points, that structure's gap is zero in r²SCAN.", "In its magnetic order, a distortion shifts atoms by up to 0.02 Å, which is averaged out in the structure that is given.", "The search for the ground state has two passes, and its times and messages cover both. That descent is used where it ends clearly lower. The competing phases had no such descent, so a magnetic one may have a lower state too, which would raise the crystal against it.", "The filling of the orbitals can lower the symmetry, and so split sites and k-points that would be equivalent. The space group, polarity and names of k-points here are those of the structure with any slight distortion averaged out. To within 0.01 Å, the relaxed atoms themselves have the space group P3m1."]}, "run_times": {"relaxation_and_ground_state": ["The learned potential PET-OMat, first guess at the structure, which DFT may not use (4 atoms): 11 s on 4 vCPUs (Intel Xeon).", "r²SCAN single point, 8 runs (spin-polarised): from 13 s (4 atoms, 243 k-points) to 43 s (4 atoms, 2,048 k-points, light settings) on 4 vCPUs (AMD EPYC), summing to 3.4 min.", "r²SCAN single point, 3 runs (spin-polarised): from 48 s (16 atoms, 320 k-points, light settings) to 79 s (8 atoms, 2,304 k-points) on 16 vCPUs (AMD EPYC), summing to 3.3 min.", "r²SCAN relaxation (4 atoms, 980 k-points, spin-polarised, 6 steps): 97 s on 4 vCPUs (AMD EPYC).", "r²SCAN relaxation, 2 runs (spin-polarised): 2.5 min (4 atoms, 4,608 k-points, 6 steps) and 5.0 min (8 atoms, 2,304 k-points, 5 steps) on 16 vCPUs (AMD EPYC).", "r²SCAN single point, 3 runs (light settings): from 8 s (4 atoms, 980 k-points) to 88 s (8 atoms, 588 k-points, spin-polarised) on 4 vCPUs (AMD EPYC), summing to 2.0 min.", "r²SCAN single point, 3 runs (spin-polarised): from 28 s (8 atoms, 784 k-points) to 2.2 min (16 atoms, 1,152 k-points) on 16 vCPUs (AMD EPYC), summing to 3.7 min.", "r²SCAN relaxation, 3 runs (spin-polarised): from 38 s (8 atoms, 400 k-points, 6 steps) to 71 s (16 atoms, 192 k-points, 6 steps) on 16 vCPUs (AMD EPYC), summing to 2.6 min.", "r²SCAN search for the lowest filling of the orbitals (4 atoms, 243 k-points, spin-polarised): 29 s on 4 vCPUs (Intel Xeon).", "r²SCAN relaxation, 3 runs (4 atoms, spin-polarised, 5 steps): from 28 s (980 k-points) to 4.7 min (4,608 k-points) on 4 vCPUs (Intel Xeon), summing to 7.4 min.", "r²SCAN relaxation (8 atoms, 2,304 k-points, spin-polarised, 5 steps): 63 s on 16 vCPUs (Intel Xeon).", "r²SCAN single point, 14 runs: from 18 s (8 atoms, 450 k-points, spin-polarised, light settings) to 5.9 min (16 atoms, 288 k-points, spin-polarised, light settings) on 4 vCPUs (Intel Xeon), summing to 23 min.", "r²SCAN single point with band energies (4 atoms, 4,608 k-points, bands at 437 k-points, spin-polarised): 3.6 min on 4 vCPUs (Intel Xeon).", "r²SCAN single point with density of states (4 atoms, 3,024 k-points, spin-polarised): 2.3 min on 4 vCPUs (Intel Xeon).", "r²SCAN+SOC single point with density of states (4 atoms, 3,024 k-points): 5.0 min on 4 vCPUs (Intel Xeon).", "Together these used 8.1 vCPU-hours."]}}